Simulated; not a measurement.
{"formula": "SnNbF6", "space_group": "C2/m", "property": "electric field gradients and quadrupole couplings", "method": {"name": "r²SCAN", "program": "dft", "known_error": "In our tests on 74 crystals, none a known magnet or with a U, 83 quadrupole couplings lay typically 10% from the measured ones, but small ones can be far off, and in four salts with nearly degenerate d orbitals Fe's Mössbauer splittings were mostly 1.6 to 3 times too large."}, "notes": ["The gradients are for atoms at rest. Vzz is the tensor's principal value of largest size. A coupling is the size of eQVzz/h, for the isotope's tabulated quadrupole moment Q (Stone, IAEA, INDC(NDS)-0833, 2021). A site's number counts its element's sites in the structure's order.", "Spin–orbit coupling is left out, which can move the gradients at and beside Sn. In our tests it moved some heavy elements' by next to nothing, and Bi's in Bi₂Se₃ by over half.", "The gradients are those of the magnetic state, whose order, uneven filling of the orbitals or slight distortion can give a site a gradient or an asymmetry that the structure's symmetry forbids. Where it makes a site's atoms differ, the largest is given. An NQR line leaves out the hyperfine field of that order, which would split it.", "The remaining notes are on the crystal's structure and ground state.", "r²SCAN can choose the wrong magnetic order, or give one to a crystal that really has none."], "caution": "The crystal's structure or ground state is in some doubt; see the notes after the results.", "values": {"sites": {"Sn": {"Vzz_1e21_V_per_m2": -1.9, "asymmetry": 0.15}, "Nb": {"Vzz_1e21_V_per_m2": -12.2, "asymmetry": 0.66, "Vzz_axis": "along a", "isotope": "93Nb", "quadrupole_coupling_size_MHz": 94.4, "highest_NQR_line_MHz": 15.2}, "F1": {"Vzz_1e21_V_per_m2": 6.95, "asymmetry": 0.29}, "F2": {"Vzz_1e21_V_per_m2": 7.02, "asymmetry": 0.28}}}, "structure": {"cell": {"a": 9.697, "b": 6.296, "c": 5.795, "beta": 121.13}, "sites": [["Sn", "2a", 0, 0, 0], ["Nb", "2d", 0, 0.5, 0.5], ["F", "4i", 0.2825, 0, 0.1632], ["F", "8j", 0.0557, 0.2699, 0.3298]], "relaxed_in": "r²SCAN", "starting_structure": "a calculated one from the Alexandria database"}, "ground_state": {"method": "r²SCAN", "program": "dft", "energy_above_hull_meV_per_atom": 99, "magnetic_order": "ferromagnetic", "kind_of_order_is_decided_in_this_method": false}, "notes_on_the_results": {"notes": ["By Löwdin's projections, Nb's d orbitals hold 2.87 electrons, and dxy + dx²−y² − (dxz + dyz)/2 − dz² is −0.61, with z along the axis of Vzz. These counts move charge from anions to cations, so they compare only between sites with like neighbours, and to about 0.03 electron. A positive imbalance makes Vzz more positive, but uneven p orbitals, which aren't counted, often outweigh it.", "The remaining notes are on the crystal's structure and ground state.", "The crystal's relaxation began in space group Fm-3m with 8 atoms in the primitive cell, and didn't keep that symmetry.", "The magnetic order is undecided, since the lowest states are too close to rank with confidence.", "The gap depends on the order: in r²SCAN and on the same k-points, another state, with opposed spins and no net moment, has a gap that is 0.16 eV wider.", "Without a U, the gap in r²SCAN of a compound with moments on an open d shell can be several times too narrow."]}, "run_times": {"this_property": ["r²SCAN single point with electric field gradients (32 atoms, 72 k-points, spin-polarised): 85 s on 16 vCPUs (AMD EPYC).", "r²SCAN single point (32 atoms, 72 k-points, spin-polarised): 46 s on 16 vCPUs (AMD EPYC).", "Together these used 35 vCPU-minutes."]}}